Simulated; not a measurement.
{"formula": "NaBaUCl6", "space_group": "P-31c", "property": "band gap", "method": {"name": "HSE06, without phonons or spin–orbit coupling", "program": "dft", "known_error": "We have no test on such magnets, and in our tests on four magnetic dioxides of actinides HSE06 missed the measured gap by 0.3 eV on average."}, "notes": ["Spin–orbit coupling, which is left out, splits a partly filled f shell, and may change this gap markedly.", "The remaining notes are on the crystal's structure and ground state.", "The ground state's moments on uranium are the spins alone, without the orbital moments that spin–orbit coupling brings. The real moments on uranium, and their order, may be quite different, or they may vanish.", "r²SCAN+U can choose the wrong magnetic order, or give one to a crystal that really has none."], "caution": "The crystal's structure or ground state is in some doubt; see the notes after the results.", "values": {"band_gap_eV": 3.35, "gap_type": "direct", "valence_top_at": "M", "conduction_bottom_at": "M", "least_direct_gap_eV": 3.35, "band_gap_with_spin_orbit_eV": null, "sizes_of_the_largest_moments_within_atomic_spheres_μB": {"U": 2.72}}, "structure": {"cell": {"a": 7.163, "c": 13.262}, "sites": [["Na", "2c", "1/3", "2/3", 0.25], ["Ba", "2b", 0, 0, 0], ["U", "2d", "2/3", "1/3", 0.25], ["Cl", "12i", 0.0025, 0.3558, 0.633]], "relaxed_in": "r²SCAN+U (U = 1 eV on uranium)", "starting_structure": "a calculated one from the Alexandria database"}, "ground_state": {"method": "r²SCAN+U", "program": "dft", "energy_above_hull_meV_per_atom": 60, "band_gap_eV": 2.57, "band_gap_with_spin_orbit_eV": 2.38, "magnetic_order": "ferromagnetic", "kind_of_order_is_decided_in_this_method": false}, "notes_on_the_results": {"notes": ["Both edges belong to the majority spin.", "The valence bands are as high at Γ, to within 0.01 eV.", "HSE06 with spin–orbit coupling isn't set up here for magnets. The change that the coupling makes in r²SCAN+U would leave a gap of 3.16 eV, but what it does to this partly filled shell there needn't hold in HSE06.", "The remaining notes are on the crystal's structure and ground state.", "The magnetic order is undecided, since the lowest states are too close to rank with confidence. The spins lie 7.2 Å or more apart and hardly couple, so they would be paramagnetic at all but the lowest temperatures.", "The gap depends on the order: in r²SCAN+U and on the same k-points, another state, with opposed spins and no net moment, has a gap that is 0.08 eV wider."]}, "run_times": {"this_property": ["HSE06 single point with band energies (18 atoms, 18 k-points, bands at 2 k-points, spin-polarised): 5.2 min on 16 vCPUs (Intel Xeon).", "HSE06 single point with band energies (18 atoms, 18 k-points, bands at 2 k-points, spin-polarised): 3.7 min on 32 vCPUs (Intel Xeon).", "PBEsol+U single point, 7 runs (18 atoms, 2×2×2 k-mesh, spin-polarised): 24 s to 6.7 min each on 4 vCPUs (Intel Xeon), summing to 26 min.", "PBEsol+U search for the lowest filling of the orbitals (18 atoms, 2×2×2 k-mesh, spin-polarised, light settings): 7.6 min on 4 vCPUs (Intel Xeon).", "Together these used 5.6 vCPU-hours."]}}